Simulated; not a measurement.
{"formula": "CaHfO3", "space_group": "Cmcm", "property": "band gap under pressure", "method": {"name": "r²SCAN, from cells of slightly less and more volume with the shape and atoms relaxed, at 0 K", "program": "dft", "known_error": "In our tests of r²SCAN on nine mostly stiff crystals without moments, the gap's dE/d ln V was on average 1.0 eV from the measured one and its dE/dP 7 meV per GPa, though a soft crystal's error per GPa can be many times that."}, "notes": ["The slopes leave out spin–orbit coupling, which can change them.", "The remaining notes are on the crystal's structure and ground state.", "The gap in r²SCAN is typically 20 to 30% too narrow, by our tests."], "caution": "Some of these results are doubtful; see the notes after them.", "structure": {"cell": {"a": 7.967, "b": 8.032, "c": 8.041}, "sites": [["Ca", "4c", 0, 0.0071, 0.25], ["Ca", "4c", 0, 0.4819, 0.25], ["Hf", "8d", 0.25, 0.25, 0], ["O", "8e", 0.1864, 0, 0], ["O", "8f", 0, 0.3088, 0.5521], ["O", "8g", 0.1904, 0.2582, 0.25]], "relaxed_in": "r²SCAN", "starting_structure": "a calculated one from the Alexandria database"}, "values": {"gap_slope_with_pressure_meV_per_GPa": 7.6, "gap_slope_with_log_volume_eV": -1.3, "least_direct_gap_slope_with_log_volume_eV": -1.3, "hydrostatic_bulk_modulus_GPa": 171}, "ground_state": {"method": "r²SCAN", "program": "dft", "energy_above_hull_meV_per_atom": 32, "band_gap_eV": 4.57, "band_gap_with_spin_orbit_eV": 4.52, "magnetic_order": "none"}, "notes_on_the_results": {"notes": ["With 2% less and more volume (steps of 0.02 in ln V), and the shape and atoms relaxed, the pressure changes by +3.57 and −3.28 GPa, which is a bulk modulus of 171 GPa. Each 1% of volume changes a by 0.37%, b by 0.33% and c by 0.30%.", "The r²SCAN gap changes by +25 meV when squeezed and by −27 meV when stretched, so dE/d ln V is −1.30 eV and dE/dP is 7.6 meV per GPa.", "The gap stays direct, so the least direct gap has nearly the same slope.", "A small strain leads to a lower energy, so the structure may be unstable, and these results are for it with its symmetry kept.", "The remaining notes are on the crystal's structure and ground state.", "The crystal lies 32 meV per atom above another structure of this formula, one from the Materials Project in space group Pnma."]}, "run_times": {"this_property": ["r²SCAN relaxation in a fixed cell, 6 runs (20 atoms, 150 k-points): from 8 s (2 steps) to 19 s (4 steps) on 16 vCPUs, summing to 89 s.", "r²SCAN single point with band energies, 3 runs (20 atoms, 32 k-points, bands at 40 k-points): 12 to 20 s each on 16 vCPUs (Intel Xeon), summing to 52 s.", "Together these used 38 vCPU-minutes."]}}